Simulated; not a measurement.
{"formula": "RbBa2Ni2F9", "space_group": "R3m", "property": "refractive index and optical absorption", "method": {"name": "r²SCAN+U by independent particles, moved to HSE06's gap, without excitons, local fields, phonons or spin–orbit coupling", "program": "dft", "known_error": "We have no test on magnets, and in our tests on 54 other crystals with direct gaps over 1.2 eV, it missed the refractive index measured below the gap by 3% on average."}, "notes": ["In a magnet one shift for all transitions is crude, and those within an ion's own shell, which colour many such crystals, are missing.", "The onsets share the error of HSE06's gap. In our tests on 44 magnetic insulators of 3d metals, HSE06 missed the measured gap, mostly an edge of absorption, by 0.7 eV on average, and was usually too wide.", "Coordinates of k are in the reciprocal axes of the conventional cell.", "The remaining notes are on the crystal's structure and ground state.", "In our tests on five chlorides and bromides, the gap in r²SCAN with a U was up to 1.5 eV too narrow. We have tested no fluoride, whose gap may be several eV too narrow.", "r²SCAN+U can choose the wrong magnetic order, or give one to a crystal that really has none."], "values": {"refractive_index_at_long_wavelengths": 1.57, "electronic_permittivity": 2.46, "refractive_index_at_589_nm": 1.58, "birefringence_at_long_wavelengths": 0.002, "birefringence_at_589_nm": 0.002, "abbe_number": 79, "onset_of_direct_absorption_at_1_per_μm_eV": 6.43, "onset_above_band_gap_eV": 0.04, "onset_of_direct_absorption_at_10_per_μm_eV": 6.73, "direct_absorption_at_589_nm_per_μm": 0, "efficiency_of_an_ideal_solar_cell_0.5_μm_thick_by_direct_absorption_percent": 0.0}, "structure": {"cell": {"a": 5.787, "c": 20.94}, "sites": [["Rb", "3a", 0, 0, 0], ["Ba", "3a", 0, 0, 0.2152], ["Ba", "3a", 0, 0, 0.421], ["Ni", "3a", 0, 0, 0.6072], ["Ni", "3a", 0, 0, 0.8243], ["F", "9b", 0.1622, 0.8378, 0.5457], ["F", "9b", 0.1628, 0.8372, 0.3195], ["F", "9b", 0.1685, 0.8315, 0.7773]], "relaxed_in": "r²SCAN+U (U = 2.4 eV on Ni)", "starting_structure": "a calculated one from the Alexandria database"}, "ground_state": {"method": "r²SCAN+U", "program": "dft", "energy_above_hull_meV_per_atom": 3, "magnetic_order": "ferrimagnetic"}, "notes_on_the_results": {"notes": ["Every transition is moved up by 1.14 eV, which makes the least direct gap 6.40 eV, as in HSE06. That is also its band gap.", "The transition across r²SCAN+U's least direct gap, at the zone-boundary point k = (0.5, 0, 0.5), is forbidden or nearly so: its Kane energy 2|p|²/m is under 0.01 eV. The first transition at that point whose mean Kane energy is 1 eV or more lies 2.58 eV higher.", "The polarisations' onsets lie close together: their spread, from where one reaches 1 per μm to where all do, is 0.04 eV.", "Up to 13 eV, the mean ε₂, smoothed by 0.1 eV, has peaks of 0.68 at 6.9 eV and 2.8 at 11.3 eV.", "The remaining notes are on the crystal's structure and ground state.", "Its opposed Ni moments are equal, as in an antiferromagnet, and it counts as ferrimagnetic only because no symmetry relates their sites."]}, "run_times": {"this_property": ["HSE06 single point with band energies (14 atoms, 25 k-points, bands at 3 k-points, spin-polarised): 38 s on 16 vCPUs (Intel Xeon).", "r²SCAN+U single point with independent-particle optics (14 atoms, 196 k-points, 128 bands, k·p interpolation between the k-points, spin-polarised): 2.1 min on 4 vCPUs (Intel Xeon).", "r²SCAN+U single point with independent-particle optics (14 atoms, 196 k-points, 1 k-point for the optics, 48 empty bands, spin-polarised): 1.7 min on 4 vCPUs (Intel Xeon).", "Together these used 25 vCPU-minutes."]}}